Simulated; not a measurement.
{"formula": "MgVF6", "space_group": "C2", "property": "magnetic ground state among collinear orders", "method": {"name": "r²SCAN+U (U = 1 eV on V)", "program": "dft", "known_error": "On oxides and halides with a U in our tests, it told rightly whether a magnet has a net moment or is an antiferromagnet in 158 of 184, missed measured ordered moments by 0.3 μB on average, and gave an order to 10 of 11 that really have none. Its competing phases and elements may have used any of our builds. Put on one zero, their energies agreed within 0.13 meV per atom in nine of ten, but about one magnetic run in fifty ended in another state."}, "notes": ["The moments are spins alone, and a site's is that within a sphere whose radius is about 0.4 of its atom's shortest bond.", "In our tests on five chlorides and bromides, the gap in r²SCAN with a U was up to 1.5 eV too narrow. We have tested no fluoride, whose gap may be several eV too narrow.", "A U can give moments to a compound with one d electron that really has none, as it does the metal SrVO₃, and VO₂, whose ions really pair.", "With a U, an order of the d orbitals can distort a crystal far more than it really does."], "caution": "Some of these results are doubtful; see the notes after them.", "values": {"magnetic_order": "ferromagnetic", "kind_of_order_is_decided_in_this_method": false, "net_moment_μB_per_formula_unit": 1.0, "magnetisation_T": 0.13, "site_moments_μB": {"V": 0.79}, "list_of_orders": [{"order": "spins opposed in all of the V–V pairs at 4.57 Å and none at 4.79 Å", "energy_meV_per_magnetic_atom": -0.1}, {"order": "spins opposed in all of the V–V pairs at 4.57 Å and half at 4.79 Å", "energy_meV_per_magnetic_atom": 0.0}, {"order": "parallel spins", "energy_meV_per_magnetic_atom": 0}, {"order": "spins opposed in half of the V–V pairs at 4.57 Å and half at 4.79 Å", "energy_meV_per_magnetic_atom": 0.0}]}, "structure": {"cell": {"a": 4.869, "b": 8.257, "c": 4.569, "beta": 90.59}, "sites": [["Mg", "2a", 0, 0, 0], ["V", "2b", 0, 0.663, 0.5], ["F", "4c", 0.1393, 0.825, 0.2638], ["F", "4c", 0.1682, 0.5179, 0.2581], ["F", "4c", 0.1887, 0.1583, 0.258]], "relaxed_in": "r²SCAN+U (U = 1 eV on V)", "starting_structure": "a calculated one from the Alexandria database"}, "ground_state": {"method": "r²SCAN+U", "program": "dft", "energy_above_hull_meV_per_atom": 19}, "notes_on_the_results": {"notes": ["By their coarse meshes of k-points, the list's energies can be several meV off.", "The lowest orders that were compared lie within 1 meV per magnetic atom of each other, so in this method the crystal would order only below about 10 K, if at all, unless other pairs of spins couple more strongly.", "The crystal's relaxation began in space group P312 with 8 atoms in the primitive cell, and didn't keep that symmetry.", "The crystal lies 19 meV per atom above another structure of this formula, one from the Materials Project in space group P-1.", "The magnetic order is undecided, since the lowest states are too close to rank with confidence. One of them has opposed spins and no net moment, and the values are for another.", "No state is clearly lower than this one, of those found from eight collinear starts. The list's distances and energies, per V, are from rougher runs with fewer k-points, on the structure relaxed from parallel spins. With the full k-points, and relaxed only where that promised a gain, the best other state lies 0.1 meV per V lower. That is so slight that parallel spins are shown by convention. The gap depends on the order: in r²SCAN+U and on the same k-points, another state, with opposed spins and no net moment, has a gap that is 0.13 eV wider. In the rougher runs, an opposed order at 0.0 meV per V has a gap in r²SCAN+U that is 0.20 eV wider than parallel spins'. The list leaves out further states, from 0.0 up.", "The electrons with a U may settle in several states, and this is the lowest that a search found in this cell. The orbitals with a U have less symmetry than the starting structure, and the atoms were free to follow. A run that starts from free atoms' orbitals, with high parallel spins, ends instead in another insulating state. That lies 8 meV per atom above the lowest state that a search of the orbitals finds, with both on a starting guess that a learned potential had relaxed and DFT hadn't."]}}